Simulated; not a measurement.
{"formula": "Mn(C4H4N2)2(SeCN)2", "space_group": "C2/m", "property": "band gap", "method": {"name": "HSE06, without phonons or spin–orbit coupling", "program": "dft", "known_error": "In our tests on eight chalcogenides of divalent manganese, HSE06 missed the measured gap by 0.3 eV on average, and was about 1 eV too narrow in the one oxide."}, "notes": ["Whether the gap is direct is judged in the zone of the magnetic cell, which is twice as large as the crystal's primitive cell and folds its bands.", "The remaining notes are on the crystal's structure and ground state.", "r²SCAN+rVV10 can choose the wrong magnetic order, or give one to a crystal that really has none."], "values": {"band_gap_eV": 2.5, "gap_type": "indirect, but nearly direct", "least_direct_gap_eV": 2.51}, "structure": {"cell": {"a": 10.308, "b": 10.465, "c": 6.937, "beta": 116.27}, "sites": [["Mn", "2a", 0, 0, 0], ["C", "4i", 0.2017, 0, 0.5041], ["C", "8j", 0.1186, 0.2329, 0.839], ["C", "8j", 0.2113, 0.3257, 0.829], ["N", "4i", 0.0956, 0, 0.3402], ["N", "8j", 0.157, 0.1568, 0.01], ["H", "8j", 0.0119, 0.2187, 0.7079], ["H", "8j", 0.1785, 0.3861, 0.6883], ["Se", "4i", 0.3677, 0, 0.7403]], "relaxed_in": "r²SCAN+rVV10", "starting_structure": "a measured one from the Crystallography Open Database"}, "ground_state": {"method": "r²SCAN+rVV10", "program": "dft", "energy_above_hull_meV_per_atom": 265, "band_gap_eV": 1.16, "magnetic_order": "antiferromagnetic"}, "notes_on_the_results": {"notes": ["The remaining notes are on the crystal's structure and ground state.", "Its volume ends 5% smaller than in the measured structure from which it began. The calculation leaves out thermal and zero-point expansion."]}, "run_times": {"this_property": ["HSE06 single point with band energies (54 atoms, 12 k-points, bands at 4 k-points, spin-polarised): 63 s on 32 vCPUs (AMD EPYC)."]}}